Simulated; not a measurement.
{"formula": "Rb2K2OCl2", "space_group": "I4/mmm", "property": "spin–orbit splittings at the band edges", "method": {"name": "r²SCAN with spin–orbit coupling", "program": "dft", "known_error": "In our tests on 11 semiconductors with no atom heavier than tellurium, r²SCAN's split-off energies were typically 5% under the measured ones (in Carrier and Wei, arXiv:cond-mat/0403409), while its gaps are usually too narrow, and its spin splittings have had only one test against measurement (Sakano et al., arXiv:1205.3005)."}, "notes": ["The bands, and so the gap, were made self-consistent with spin–orbit coupling, with no atom moved.", "The crystal has an inversion, which with time reversal keeps every level twofold, so no band's spins are split.", "The remaining notes are on the crystal's structure and ground state.", "The gap in r²SCAN+rVV10 is typically 20 to 30% too narrow, by our tests."], "structure": {"cell": {"a": 5.051, "c": 16.506}, "sites": [["Rb", "4e", 0, 0, 0.1604], ["K", "4c", 0, 0.5, 0], ["O", "2a", 0, 0, 0], ["Cl", "4e", 0, 0, 0.3628]], "relaxed_in": "r²SCAN+rVV10", "starting_structure": "a calculated one, made by putting other elements into a structure from the Materials Project or the Crystallography Open Database and relaxing it with the learned potential PET-OMat"}, "values": {"r²SCAN_gap_without_the_coupling_eV": 1.28, "r²SCAN_gap_with_the_coupling_eV": 1.28, "valence_top_at": "Γ", "conduction_bottom_at": "Γ", "valence_spin_splitting_meV": 0, "valence_spin_splitting_coefficient_α_eV_Å": 0, "conduction_spin_splitting_meV": 0, "conduction_spin_splitting_coefficient_α_eV_Å": 0}, "ground_state": {"method": "r²SCAN+rVV10", "program": "dft", "energy_above_hull_meV_per_atom": 23, "magnetic_order": "none"}, "notes_on_the_results": {"notes": ["Without the coupling, neither edge is a threefold level that lies clear of the other bands, so no split-off energy is given."]}, "run_times": {"this_property": ["r²SCAN single point, 2 runs (7 atoms): 7 s (75 k-points) and 11 s (243 k-points) on 4 vCPUs (Intel Xeon).", "r²SCAN single point with band energies, 4 runs (7 atoms, 75 k-points): from 6 s (bands at 6 k-points) to 12 s (bands at 49 k-points) on 4 vCPUs (Intel Xeon), summing to 33 s.", "r²SCAN+SOC single point with band energies (7 atoms, 75 k-points, with a search for the band edges over many further k-points): 6 s on 16 vCPUs (Intel Xeon).", "Together these used 5.0 vCPU-minutes."]}}